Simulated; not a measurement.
{"formula": "C14H11F6N2OP", "space_group": "P-1", "property": "effective masses", "method": {"name": "r²SCAN+rVV10 without spin–orbit coupling or phonons, as the bare bands' conductivity masses, averaged over each edge's carriers at 300 K", "program": "The DFT code and BoltzTraP2 26.3.1"}, "notes": ["A carrier's mass is the harmonic mean over directions.", "The distance to the next band is the least at one k-point, among the states within 0.1 eV of the edge.", "Coordinates of k are in the reciprocal axes of the conventional cell.", "The remaining notes are on the crystal's structure and ground state.", "In a crystal of molecules, the gap in r²SCAN+rVV10 was typically 35 to 45% narrower than by G₀W₀ in our tests."], "caution": "Some of these results are doubtful; see the notes after them.", "values": {"electron_mass_mₑ": 2.1, "electron_masses_by_direction_mₑ": {"at 6° from the normal to the bc plane": 0.97, "at 19° from c": 3.6, "at 16° from b": 11}, "electron_density_of_states_mass_mₑ": 2.9, "effective_density_of_conduction_states_at_300_K_per_cm3": 1.3e+20, "conduction_bottom_at": "zone-boundary point k = (0.5, 0, −0.5)", "distance_to_the_next_conduction_band_eV": 0.09, "hole_mass_mₑ": 3.8, "hole_masses_by_direction_mₑ": {"at 10° from a": 1.6, "at 10° from the normal to the ab plane": 7.7, "at 14° from the normal to the ac plane": 36}, "hole_density_of_states_mass_mₑ": 5.0, "effective_density_of_valence_states_at_300_K_per_cm3": 2.8e+20, "valence_top_at": "zone-boundary point k = (0.5, 0, 0)", "distance_to_the_next_valence_band_eV": 0.0}, "structure": {"cell": {"a": 8.091, "b": 8.436, "c": 11.567, "alpha": 93.36, "beta": 110.82, "gamma": 106.87}, "sites": [["C", "2i", 0.0158, 0.2777, 0.2071], ["C", "2i", 0.1268, 0.2392, 0.3128], ["C", "2i", 0.146, 0.9287, 0.6554], ["C", "2i", 0.2627, 0.8764, 0.7647], ["C", "2i", 0.2794, 0.7176, 0.9283], ["C", "2i", 0.2803, 0.5764, 0.5737], ["C", "2i", 0.3316, 0.301, 0.3543], ["C", "2i", 0.361, 0.7118, 0.5259], ["C", "2i", 0.392, 0.4997, 0.6555], ["C", "2i", 0.4156, 0.4406, 0.3097], ["C", "2i", 0.4457, 0.2259, 0.4376], ["C", "2i", 0.4399, 0.138, 0.1008], ["C", "2i", 0.4557, 0.9238, 0.8013], ["C", "2i", 0.4688, 0.7578, 0.963], ["H", "2i", 0.0684, 0.3495, 0.1463], ["H", "2i", 0.1213, 0.1068, 0.4611], ["H", "2i", 0.1299, 0.5288, 0.5471], ["H", "2i", 0.201, 0.6393, 0.9743], ["H", "2i", 0.2739, 0.7696, 0.4604], ["H", "2i", 0.2902, 0.1054, 0.0736], ["H", "2i", 0.3285, 0.3918, 0.6904], ["H", "2i", 0.3313, 0.5061, 0.2505], ["H", "2i", 0.3853, 0.1184, 0.4739], ["H", "2i", 0.4541, 0.2921, 0.9596], ["H", "2i", 0.4808, 0.9941, 0.2508], ["P", "2i", 0.0011, 0.2464, 0.85], ["O", "2i", 0.217, 0.0266, 0.5978], ["N", "2i", 0.0434, 0.1414, 0.3808], ["N", "2i", 0.1763, 0.7736, 0.8286], ["F", "2i", 0.0731, 0.3663, 0.7618], ["F", "2i", 0.0707, 0.8712, 0.0607], ["F", "2i", 0.1247, 0.6396, 0.1375], ["F", "2i", 0.1287, 0.1345, 0.8389], ["F", "2i", 0.1757, 0.3664, 0.9742], ["F", "2i", 0.1726, 0.8749, 0.2722]], "relaxed_in": "r²SCAN+rVV10", "starting_structure": "a measured one from the Crystallography Open Database"}, "ground_state": {"method": "r²SCAN+rVV10", "program": "dft", "energy_above_hull_meV_per_atom": 190, "magnetic_order": "none"}, "notes_on_the_results": {"notes": ["The remaining notes are on the crystal's structure and ground state.", "Its volume ends 7% smaller than in the measured structure from which it began. The calculation leaves out thermal and zero-point expansion."], "on_the_method": {"known_error": "We have no test on crystals of molecules or on bands as narrow as its holes', whose masses depend strongly on the functional, and whose real carriers often hop as small polarons."}}, "run_times": {"this_property": ["r²SCAN+rVV10 single point with band energies, 5 runs (70 atoms, 18 k-points): from 23 s (bands at 46 k-points) to 2.6 min (bands at 320 k-points) on 16 vCPUs, summing to 8.5 min.", "BoltzTraP2, band interpolation and Boltzmann transport (70 atoms, 4 bands, 555 irreducible k-points): 5 s on 4 vCPUs (AMD EPYC).", "Together these used 2.3 vCPU-hours."]}}